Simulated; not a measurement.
{"formula": "C8H8BrNO2", "space_group": "P2_1/c", "property": "orbital make-up of the electronic states", "method": {"name": "r²SCAN+rVV10, with Löwdin's projections of the states", "program": "our DFT code", "known_error": "In our tests on 61 crystals, our DFT code and VASP agreed within 0.05 eV on a centre and 1 point on a share nine times in ten, but another choice of orbitals often changes a share by 10 to 60% of itself, and typically moves a centre by 0.1 eV, or by 0.3 for an early metal's d and 0.7 for a metal's p."}, "notes": ["Our DFT code projects the states on free atoms' orbitals, made orthogonal by Löwdin's method, and our own script averages over energy, so counts and shares are approximate.", "A shell's centre is the mean energy of the middle 80% of its filled states, over all its element's atoms, and its marks are the means around their 10% and 90% points. Its count includes its share of the bonds, so a formally empty shell has one too.", "What a shell has below the lowest energy that is counted, as in the 2s bands of N, O and F, is left out, so its count can be short.", "Energies are from the valence-band top, and states are counted down to −12 eV. A shell may have gaps between its marks, so its centre is a mean and needn't be a level. Weight in a distant band can pull a mark far out, and the centre too.", "The shares of the highest filled and the lowest empty state are means over any states that are degenerate with them. Those within 0.3 eV can differ, since a flatter band nearby can outweigh that state.", "The rest of the states lies in shells that aren't named, such as most elements' outer s, or in no orbital, as between the atoms.", "These states are calculated without spin–orbit coupling, which would split Br 4p.", "The remaining notes are on the crystal's structure and ground state.", "In a crystal of molecules, the gap in r²SCAN+rVV10 was typically 35 to 45% narrower than by G₀W₀ in our tests."], "values": {"filled_shells": {"C 2p": {"electrons_per_atom": 2.6, "centre_eV": -4.57, "lower_mark_eV": -8.6, "upper_mark_eV": -1.0}, "H 1s": {"electrons_per_atom": 0.7, "centre_eV": -4.68, "lower_mark_eV": -8.8, "upper_mark_eV": -2.2}, "O 2p": {"electrons_per_atom": 4.3, "centre_eV": -3.33, "lower_mark_eV": -7.0, "upper_mark_eV": -0.7}, "N 2p": {"electrons_per_atom": 3.5, "centre_eV": -3.02, "lower_mark_eV": -8.6, "upper_mark_eV": -0.2}, "Br 4p": {"electrons_per_atom": 5.0, "centre_eV": -2.04, "lower_mark_eV": -5.3, "upper_mark_eV": -0.4}}, "shares_within_0.3_eV_of_the_valence_band_top_percent": {"C 2p": 37, "N 2p": 22, "O 2p": 16, "Br 4p": 16, "H 1s": 2, "the rest": 7}, "shares_within_0.3_eV_of_the_conduction_band_bottom_percent": {"C 2p": 64, "O 2p": 15, "N 2p": 14, "Br 4p": 2, "H 1s": 1, "the rest": 4}, "shares_of_the_highest_filled_state_percent": {"N 2p": 34, "O 2p": 22, "C 2p": 21, "Br 4p": 10, "H 1s": 2, "the rest": 11}, "shares_of_the_lowest_empty_state_percent": {"C 2p": 61, "N 2p": 15, "O 2p": 14, "Br 4p": 3, "H 1s": 1, "the rest": 6}}, "structure": {"cell": {"a": 18.258, "b": 3.91, "c": 12.216, "beta": 109.52}, "sites": [["C", "4e", 0.0657, 0.224, 0.4182], ["C", "4e", 0.1342, 0.0451, 0.2971], ["C", "4e", 0.2037, 0.6346, 0.7868], ["C", "4e", 0.2024, 0.7351, 0.6771], ["C", "4e", 0.267, 0.598, 0.167], ["C", "4e", 0.3273, 0.6578, 0.3759], ["C", "4e", 0.3293, 0.5476, 0.2677], ["C", "4e", 0.3946, 0.6108, 0.4848], ["H", "4e", 0.0139, 0.0831, 0.3679], ["H", "4e", 0.0609, 0.0138, 0.8869], ["H", "4e", 0.0741, 0.2159, 0.5106], ["H", "4e", 0.152, 0.6856, 0.6015], ["H", "4e", 0.2678, 0.517, 0.0825], ["H", "4e", 0.3809, 0.7155, 0.5581], ["H", "4e", 0.4091, 0.1597, 1.0012], ["H", "4e", 0.4465, 0.7368, 0.4785], ["O", "4e", 0.0829, 0.1592, 0.2137], ["O", "4e", 0.134, 0.0642, 0.406], ["N", "4e", 0.2642, 0.6873, 0.8836], ["Br", "4e", 0.4206, 0.3317, 0.2601]], "relaxed_in": "r²SCAN+rVV10", "starting_structure": "a measured one from the Crystallography Open Database"}, "ground_state": {"method": "r²SCAN+rVV10", "program": "our DFT code", "energy_above_hull_meV_per_atom": 284, "magnetic_order": "none"}, "notes_on_the_results": {"notes": ["The remaining notes are on the crystal's structure and ground state.", "Its volume ends 8% smaller than in the measured structure from which it began. The calculation leaves out thermal and zero-point expansion."]}, "run_times": {"this_property": ["Our DFT code, r²SCAN+rVV10 single point with density of states (80 atoms, 63 k-points, 280-point k-mesh for the density of states): 3.4 min on 16 vCPUs (Intel Xeon)."]}}